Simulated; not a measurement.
{"formula": "SrLaPt2P2", "space_group": "P6_3/mmc", "property": "Bader charges", "method": {"name": "r²SCAN, with Bader's analysis of the density", "program": "our DFT code", "known_error": "In our tests on over 100 crystals, our DFT code's and VASP's mean charges of an element differed by 0.01 e in the median, and by about 0.3 e at most, in perchlorates, where our DFT code's match a calculation with all the electrons."}, "notes": ["A Bader charge is not an oxidation state: in a salt it's usually smaller, and in an alloy it also counts how the atoms share the space.", "Our own script averages the atoms' charges, and gives any maximum of the density on a bond between two like atoms of a non-metal or metalloid to those atoms.", "Electrons between the atoms, as in an electride, count as an atom's unless the density has a maximum there.", "The values leave out spin–orbit coupling."], "values": {"mean_charges_e": {"Sr": 1.45, "La": 1.72, "Pt": -0.9, "P": -0.69}, "mean_basin_volumes_Å3": {"Sr": 18.1, "La": 20.2, "Pt": 24.7, "P": 21.0}}, "structure": {"cell": {"a": 4.172, "c": 17.205}, "sites": [["Sr", "2b", 0, 0, 0.25], ["La", "2a", 0, 0, 0], ["Pt", "4f", "1/3", "2/3", 0.1224], ["P", "4f", "1/3", "2/3", 0.6192]], "relaxed_in": "r²SCAN", "starting_structure": "a calculated one, made by putting other elements into a structure from the Materials Project or the Crystallography Open Database and relaxing it with the learned potential PET-OMat"}, "ground_state": {"method": "r²SCAN", "program": "our DFT code", "energy_above_hull_meV_per_atom": 0, "magnetic_order": "none"}, "run_times": {"this_property": ["Our DFT code, r²SCAN single point with Bader charges (12 atoms, 432 k-points): 22 s on 4 vCPUs (AMD EPYC)."]}}